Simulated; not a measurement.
{"formula": "FeCo2Ga4", "space_group": "I4/mmm", "property": "electric field gradients and quadrupole couplings", "method": {"name": "r²SCAN", "program": "dft", "known_error": "In our tests on 74 crystals, none a known magnet or with a U, 83 quadrupole couplings lay typically 10% from the measured ones, but small ones can be far off, and in four salts with nearly degenerate d orbitals Fe's Mössbauer splittings were mostly 1.6 to 3 times too large."}, "notes": ["The gradients are for atoms at rest. Vzz is the tensor's principal value of largest size. A coupling is the size of eQVzz/h, for the isotope's tabulated quadrupole moment Q (Stone, IAEA, INDC(NDS)-0833, 2021).", "The gradients are those of the magnetic state, whose order, uneven filling of the orbitals or slight distortion can give a site a gradient or an asymmetry that the structure's symmetry forbids. Where it makes a site's atoms differ, the largest is given. An NQR line leaves out the hyperfine field of that order, which would split it.", "The remaining notes are on the crystal's structure and ground state.", "r²SCAN puts the magnetic metals Cr, Fe and Co too low in energy beside many of their compounds, so one that has been made can seem unstable, most of all where that element is among its competing phases.", "r²SCAN can give a metal moments that are too large, or that the real one lacks, and can choose the wrong order."], "caution": "Some of these results are doubtful; see the notes after them.", "values": {"sites": {"Fe": {"Vzz_1e21_V_per_m2": -1.2, "asymmetry": 0.0}, "Co": {"Vzz_1e21_V_per_m2": -3.06, "asymmetry": 0.54, "isotope": "59Co", "quadrupole_coupling_size_MHz": 31.1, "highest_NQR_line_MHz": 6.46}, "Ga": {"Vzz_1e21_V_per_m2": 8.42, "asymmetry": 0.36, "Vzz_axis": "at 69° to its shortest bond (to Co)", "isotope": "69Ga", "quadrupole_coupling_size_MHz": 34.8, "highest_NQR_line_MHz": 17.8}}}, "structure": {"cell": {"a": 5.677, "c": 5.766}, "sites": [["Fe", "2a", 0, 0, 0], ["Co", "4c", 0, 0.5, 0], ["Ga", "8f", 0.25, 0.25, 0.25]], "relaxed_in": "r²SCAN", "starting_structure": "a calculated one from the Alexandria database"}, "ground_state": {"method": "r²SCAN", "program": "dft", "energy_above_hull_meV_per_atom": 78, "magnetic_order": "ferrimagnetic"}, "notes_on_the_results": {"notes": ["By Löwdin's projections, Ga's p orbital along the axis of Vzz holds 0.67 electrons, and the two across it 0.82 each on average. These counts move charge from anions to cations, so they compare only between sites with like neighbours, and to about 0.03 electron. In our tests an imbalance of under 0.2 electron followed the gradient poorly.", "At Fe and Co, a coarser mesh of k-points may change the gradient by up to a quarter, or by 0.04 × 10²¹ V/m² where it is small."]}, "run_times": {"this_property": ["r²SCAN single point with electric field gradients, 2 runs (7 atoms, spin-polarised): 21 s (13×13×13 k-mesh) and 35 s (4,000 k-points) on 16 vCPUs (AMD EPYC).", "r²SCAN single point (7 atoms, 864 k-points, spin-polarised): 55 s on 4 vCPUs (AMD EPYC).", "Together these used 19 vCPU-minutes."]}}